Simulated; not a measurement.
{"formula": "Na3VO4·3H2O", "space_group": "R3", "property": "point defect", "of": {"defect": "V on Na's site"}, "method": {"name": "r²SCAN supercell at one k-point, searched from several starting structures in PBEsol, corrected for its size, and set against HSE06's band edges", "program": "VASP 6.6.1, with our DFT code for the band edges and the permittivity, and pydefect 0.10.1 for the correction"}, "notes": ["Charges from +4 to 0 were calculated, in a supercell of 102 atoms whose images lie 10.1 Å apart. There, at one mean-value k-point, away from Γ, VASP relaxed 28 defect structures with PBEsol, and then, with r²SCAN, the best at each charge that the defect held. A relaxation stops, often at its first step in the second functional, once it is predicted to gain under 4 meV more in the first or 8 meV in the second, and that gain is counted. One that runs out of steps may have up to 50 meV left. The size correction (after Kumagai and Oba) uses a static permittivity of 6.6 to 6.9 by axis.", "Only the nearest neighbours are listed, so longer bonds may be left out.", "The remaining notes are on the crystal's structure and ground state.", "In a chromate or an alkali metal's vanadate, the gap in r²SCAN can be too wide, as four were by 15 to 23% in our tests."], "caution": "Some of these results are doubtful; see the notes after them.", "structure": {"cell": {"a": 8.438, "c": 7.711}, "sites": [["Na", "9b", 0.0188, 0.2317, 0], ["V", "3a", 0, 0, 0.5888], ["O", "3a", 0, 0, 0.8089], ["O", "9b", 0.0831, 0.2171, 0.5048], ["O", "9b", 0.1243, 0.6891, 0.8624], ["H", "9b", 0.0145, 0.6748, 0.1863], ["H", "9b", 0.0371, 0.8336, 0.3049]], "relaxed_in": "r²SCAN", "starting_structure": "a calculated one from the Materials Project"}, "values": {"stable_charges": null, "transition_levels": null, "formation_energy_with_fermi_level_at_valence_band_top_eV": null, "formation_energy_with_fermi_level_in_mid_gap_eV": null}, "ground_state": {"method": "r²SCAN", "program": "our DFT code", "energy_above_hull_meV_per_atom": 0, "magnetic_order": "none"}, "notes_on_the_results": {"notes": ["The band edges are HSE06's, by our DFT code, 5.7 eV apart. Aligned by the mean electrostatic potential, HSE06's valence-band top lies 0.72 eV below r²SCAN's, and its conduction-band bottom 0.59 eV above r²SCAN's, whose gap is 4.40 eV with the supercell's settings. Unless it is said below, a deep level stays put while those edges move, so its depth changes by that edge's shift.", "The defect's levels aren't settled, since at a charge of +4, +3, +2 and 0 a run didn't finish or didn't settle.", "The study goes on without counting those runs of the defect, so none of the numbers below is settled. As the Fermi level rises through the gap, the defect's charge goes from +4 to +3, then +2, then +1, then 0. (+4/+3) lies 0.62 eV above the valence-band top and 5.08 eV below the conduction-band bottom. (+3/+2) lies 2.25 eV above the valence-band top and 3.46 eV below the conduction-band bottom. (+2/+1) lies 2.60 eV above the valence-band top and 3.11 eV below the conduction-band bottom. (+1/0) lies 4.17 eV above the valence-band top and 1.54 eV below the conduction-band bottom.", "At a charge of +4, it has 6 O at 1.77 to 2.72 Å and 3 H at 2.40 to 2.74 Å, where Na had 6 O at 2.29 to 2.60 Å and 4 H at 2.69 to 2.73 Å (of which 1 H is now 3.01 Å away), and 4 H atoms have moved 0.6 to 0.8 Å off their sites. At a charge of +3, with one unpaired electron and 87% of the atoms' spin on one V, it has 5 O at 1.78 to 1.96 Å and 3 H at 2.42 to 2.76 Å, where Na had 6 O at 2.29 to 2.60 Å and 4 H at 2.69 to 2.73 Å (of which 1 O is now 2.85 Å away and 1 H is now 3.02 Å away), and lies 0.3 Å off the site. At a charge of +2, with two unpaired electrons and 92% of the atoms' spin on one V, it has 6 O at 1.92 to 2.19 Å and 4 H at 2.55 to 2.64 Å, where Na had 6 O at 2.29 to 2.60 Å and 4 H at 2.69 to 2.73 Å. At a charge of +1, with three unpaired electrons and 90% of the atoms' spin on one V, it has 6 O at 2.09 to 2.23 Å and 4 H at 2.59 to 2.63 Å, where Na had 6 O at 2.29 to 2.60 Å and 4 H at 2.69 to 2.73 Å. At a charge of 0, with four unpaired electrons and 65% of the atoms' spin on one V, it has 6 O at 2.09 to 2.34 Å and 4 H at 2.47 to 2.82 Å, where Na had 6 O at 2.29 to 2.60 Å and 4 H at 2.69 to 2.73 Å.", "Formation energy, not settled: 2.80 eV with the Fermi level in mid-gap (−5.52 eV at the valence-band top and 4.12 eV at the conduction-band bottom), under the conditions of growth that favour the defect most, with chemical potentials, counted from the elements at 0 K, of −4.94 eV for V and −2.43 eV for Na, in equilibrium with H₂ gas at 1000 K and 1 bar, solid H₂O from the Materials Project and solid NaVO₃ from the Materials Project. Under the conditions that favour it least, it costs 3.04 eV more. Where the energy is below zero, the defect would form until it had moved the Fermi level.", "At a charge of +2 the defect can capture an electron from the conduction-band bottom, which frees 3.11 eV. Its luminescence isn't settled, since its levels aren't, so these numbers are only for information. The atoms then move, by 2.1 amu^½ Å in mass-weighted distance, and give 1.03 eV to phonons, so the emission peaks at 2.07 eV. Of that relaxation, 0.39 eV is the correction for the cell's size, mostly for the ions' polarisation beyond it. The motion and its forces are only those within the cell. By the forces that set off that motion, the phonons' mean energy is 99 meV, and so the Huang–Rhys factor is 10. That makes the band 0.75 eV wide at half its height in the cold, and 0.77 eV at 300 K. The two states' parabolas cross 1.0 eV up, which is the classical barrier to capture without light. Any error in HSE06's gap passes into these energies.", "At a charge of +4, +3, +2, +1 and 0 at least one starting structure didn't settle, or rearranged the whole cell, and is left out. Where V has a partly filled d or f shell, its levels are less sure, since r²SCAN misplaces such a shell. No run was made at a negative charge, since the search stops where PBEsol shows no level of the defect's own for more electrons, so such a state isn't ruled out."], "on_the_method": {"known_error": "This sort of defect wasn't checked systematically, but donors' levels deeper than 0.1 eV were 0.4 eV from measured ones on average, and anion vacancies' 0.6 eV; formation energies were 0.5 eV off for Schottky and Frenkel pairs, nearly all in halides, and a like calculation of neutral oxygen vacancies was 0.8 eV off."}}, "run_times": {"this_property": ["Our DFT code, r²SCAN single point (17 atoms, 4×4×4 k-mesh): 8 s on 4 vCPUs (Intel Xeon).", "Our DFT code, HSE06 single point with band energies (17 atoms, 54 k-points, bands at 3 k-points): 36 s on 16 vCPUs (Intel Xeon).", "Our DFT code, r²SCAN single point with band energies (17 atoms, 128 k-points, bands at 4 k-points): 10 s on 4 vCPUs (Intel Xeon).", "Our DFT code, r²SCAN DFPT Γ-point phonons, permittivity and Born charges with their ground state (17 atoms, 4×4×4 k-mesh, further k-points of its own for the field's response): 22 s on 16 vCPUs (AMD EPYC).", "pydefect, finite-size charge corrections, 20 runs: 2 to 3 s each on 4 vCPUs, summing to 44 s.", "Its runs, timed or not, include those on the perfect crystal, and any on an element, but not those behind its hull of competing phases."]}}